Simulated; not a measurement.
{"formula": "Cs2Hg3I8", "space_group": "Cm", "property": "piezoelectric response", "method": {"name": "r²SCAN+rVV10, from the Berry phases and stresses of strained cells, the Born charges and the vibrations at Γ, at 0 K, with the response to a field in r²SCAN", "program": "dft", "known_error": "In our tests of r²SCAN on three crystals like wurtzite, d₃₃ was 2 to 20% from the measured one, and a soft crystal's coefficients, or those whose electrons' and atoms' parts largely cancel, can be much further off."}, "notes": ["The coefficients are the independent ones of one domain, in Voigt's notation, with x along a and y in the plane of a and b. e is for a held strain, and d for a free crystal. Both change sign in the inverted crystal.", "The values leave out spin–orbit coupling.", "The remaining notes are on the crystal's structure and ground state.", "The gap of a halide in r²SCAN+rVV10 is typically 25 to 35% too narrow, by our tests.", "With spin–orbit coupling a gap in r²SCAN+rVV10 is usually too narrow, so it needn't be nearer the real one than the gap without."], "caution": "Some of these results are doubtful; see the notes after them.", "structure": {"cell": {"a": 7.37, "b": 21.858, "c": 7.665, "beta": 110.16}, "sites": [["Cs", "4b", 0, 0.1309, 0], ["Hg", "2a", 0.2257, 0, 0.5516], ["Hg", "4b", 0.3784, 0.1942, 0.6405], ["I", "2a", 0.3204, 0, 0.9272], ["I", "2a", 0.8759, 0, 0.2753], ["I", "4b", 0.0101, 0.3067, 1.0202], ["I", "4b", 0.4606, 0.3086, 0.4961], ["I", "4b", 0.4777, 0.0943, 0.4646]], "relaxed_in": "r²SCAN+rVV10", "starting_structure": "a calculated one from the Materials Project"}, "values": {"largest_longitudinal_e_C_per_m2": 0.28, "largest_longitudinal_d_pC_per_N": null, "largest_shear_d_pC_per_N": 19.1, "size_of_hydrostatic_d_pC_per_N": null, "largest_longitudinal_g_mV_m_per_N": null, "largest_thickness_coupling_k2_percent": null, "largest_shear_thickness_coupling_k2_percent": null, "largest_clamped_film_e31f_C_per_m2": 0.18, "largest_harvesting_figure_GPa": 0.38, "e_C_per_m2": {"e11": -0.02, "e12": 0.01, "e13": 0.05, "e15": 0.0, "e24": -0.08, "e26": 0.12, "e31": 0.14, "e32": 0.07, "e33": 0.27, "e35": 0.04}, "d_pC_per_N": null, "elastic_constants_GPa": {"C11": 20.6, "C12": 8.2, "C13": 5.0, "C22": 18.9, "C23": 5.2, "C33": 15.8, "C44": 3.4, "C55": 4.4, "C66": 6.1, "C15": 0.9, "C25": -2.6, "C35": 0.3, "C46": -2.5}}, "ground_state": {"method": "r²SCAN+rVV10", "program": "dft", "energy_above_hull_meV_per_atom": 0, "magnetic_order": "none"}, "notes_on_the_results": {"notes": ["The longitudinal e is largest in size along (x, y, z) = (0.22, 0.00, 0.98), at +0.28 C/m². Of that, −0.13 comes from the electrons with the atoms held, and +0.41 from the atoms' shifts.", "The coupling k² of a plate's longitudinal thickness vibration is too unsure to count as a result, since a strain or a vibration is so soft that a small error in its stiffness would change it by more than a quarter. A shear thickness vibration's k² is too unsure to count as a result, since a small error in the forces would change it by more than a quarter.", "In a film that its substrate holds in the plane, the transverse coefficient e₃₁,f, which is the charge on its faces for a stretch in the plane, is up to 0.18 C/m² in size, with the film's normal along (x, y, z) = (−0.41, 0.73, 0.54). With that normal, e₃₁,f is +0.18 C/m² for a stretch along (x, y, z) = (0.79, 0.58, −0.20), against +0.12 for one across that. Of the +0.18, −0.16 comes from the electrons with the atoms held, and +0.34 from the atoms' shifts. The harvesting figure e₃₁,f²/ε is up to 0.38 GPa, with the normal along (x, y, z) = (−0.41, 0.72, 0.57), where the film's relative permittivity is 9.4.", "The strain coefficients d are too unsure to count one by one, since together they would change by more than a quarter with C₁₁, C₂₂, … C₆₆ each 1 GPa stiffer and the vibrations stiffer by their likely error. Most of that change comes from the vibrations, the lowest of which is at 12 cm⁻¹. So stiffened, the largest longitudinal d would be 11.7 pC/N and a plate's largest voltage coefficient g would be 171 mV m/N. The largest shear coefficient is less sensitive, and is 19.1 pC/N in size, with the field along b. The hydrostatic coefficient is too unsure to count as a result, since a small error in the forces would change it by more than a quarter.", "Those oversensitive figures came out as follows: the longitudinal k² 6.8%, the shear k² 3.1%, the largest longitudinal d 17.6 pC/N, a plate's largest g 235.0 mV m/N and the hydrostatic coefficient 18.4 pC/N.", "The lowest vibration at Γ, at 12 cm⁻¹, is too near zero to tell whether the crystal would distort."]}, "run_times": {"this_property": ["r²SCAN+rVV10 finite-difference Γ-point phonons with their ground state (13 atoms, 40 k-points): 4.8 min on 16 vCPUs (AMD EPYC).", "r²SCAN DFPT permittivity and Born charges with their ground state (13 atoms, 40 k-points, further k-points of its own for the field's response): 1.7 min on 16 vCPUs (Intel Xeon).", "r²SCAN+rVV10 single point with Berry-phase polarisation, 9 runs (13 atoms, 4×4×4 k-mesh): 13 to 58 s each on 16 vCPUs, summing to 4.9 min.", "Together these used 3.0 vCPU-hours."]}}